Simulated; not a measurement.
{"formula": "Rh2Pt6Cu", "space_group": "C2/m", "property": "electric field gradients and quadrupole couplings", "method": {"name": "r²SCAN", "program": "dft", "known_error": "These runs use the DFT code's usual PAW data, as the ground state did."}, "notes": ["The gradients are for atoms at rest. Vzz is the tensor's principal value of largest size. A coupling is the size of eQVzz/h, for the isotope's tabulated quadrupole moment Q (Stone, IAEA, INDC(NDS)-0833, 2021). A site's number counts its element's sites in the structure's order.", "Spin–orbit coupling is left out, which can move the gradients at and beside Pt. In our tests it moved some heavy elements' by next to nothing, and Bi's in Bi₂Se₃ by over half.", "The gradients are those of the magnetic state, whose order, uneven filling of the orbitals or slight distortion can give a site a gradient or an asymmetry that the structure's symmetry forbids. Where it makes a site's atoms differ, the largest is given. An NQR line leaves out the hyperfine field of that order, which would split it.", "The remaining notes are on the crystal's structure and ground state.", "The magnetic orders were compared without spin–orbit coupling, which is strong on Rh, and can change which is lowest.", "r²SCAN can give a metal moments that are too large, or that the real one lacks, and can choose the wrong order."], "caution": "Some of these results are doubtful; see the notes after them.", "structure": {"cell": {"a": 8.688, "b": 3.869, "c": 8.262, "beta": 108.49}, "sites": [["Rh", "4i", 0.3351, 0, 0.7805], ["Pt", "4i", 0.0021, 0, 0.6764], ["Pt", "4i", 0.332, 0, 0.1053], ["Pt", "4i", 0.3332, 0, 0.4444], ["Cu", "2a", 0, 0, 0]], "relaxed_in": "r²SCAN", "starting_structure": "a calculated one from the Alexandria database"}, "values": {"sites": {"Rh": {"Vzz_1e21_V_per_m2": -0.24, "asymmetry": 0.13}, "Pt1": {"Vzz_1e21_V_per_m2": 2.88, "asymmetry": 0.65, "Vzz_axis": "along its bonds to Pt and Rh"}, "Pt2": {"Vzz_1e21_V_per_m2": 1.68, "asymmetry": 0.02, "Vzz_axis": "at 47° to its shortest bond (to Rh)"}, "Pt3": {"Vzz_1e21_V_per_m2": -2.75, "asymmetry": 0.31, "Vzz_axis": "towards a neighbouring Pt"}, "Cu": {"Vzz_1e21_V_per_m2": -1.02, "asymmetry": 0.63, "isotope": "63Cu", "quadrupole_coupling_size_MHz": 5.45, "highest_NQR_line_MHz": 2.9}}}, "ground_state": {"method": "r²SCAN", "program": "dft", "energy_above_hull_meV_per_atom": 31, "magnetic_order": "ferromagnetic"}, "notes_on_the_results": {"notes": ["By Löwdin's projections in the DFT code, Pt1's d orbitals hold 8.93 electrons, and dxy + dx²−y² − (dxz + dyz)/2 − dz² is +0.07, with z along the axis of Vzz; Pt2's d orbitals hold 8.95 electrons, and dxy + dx²−y² − (dxz + dyz)/2 − dz² is −0.08, with z along the axis of Vzz; Pt3's d orbitals hold 8.93 electrons, and dxy + dx²−y² − (dxz + dyz)/2 − dz² is −0.01, with z along the axis of Vzz. These counts move charge from anions to cations, so they compare only between sites with like neighbours, and to about 0.03 electron. A positive imbalance makes Vzz more positive, but uneven p orbitals, which aren't counted, often outweigh it.", "The gradient at Pt1, Pt2 and Pt3 is what is left of large parts that cancel.", "At Rh and Cu, a coarser mesh of k-points may change the gradient by up to a quarter, or by 0.04 × 10²¹ V/m² where it is small.", "We haven't compared a gradient at Pt1, Pt2 and Pt3 with measurement, so the known error doesn't cover it."]}, "run_times": {"this_property": ["r²SCAN single point with electric field gradients (9 atoms, 3,388 k-points, spin-polarised): 4.7 min on 16 vCPUs (Intel Xeon).", "r²SCAN single point with electric field gradients on a coarser k-mesh as a check (9 atoms, 1,512 k-points, spin-polarised): 2.3 min on 16 vCPUs (Intel Xeon).", "r²SCAN single point (9 atoms, 784 k-points, spin-polarised): 72 s on 16 vCPUs (AMD EPYC).", "Together these used 2.2 vCPU-hours."]}}